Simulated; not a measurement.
{"series": "Wet etching by HF, with no further water molecules: Si–OSiH₃, with OH or F on the centre", "what_changes": "the number of F groups on the centre", "about": "These values are gathered from the members' own records, and the series may have further members that aren't given here. A pair of members is compared in the methods that have both. The methods disagree on it if two put it in opposite orders, each by more than any stated margin, and it's otherwise too close to tell if one is within that margin. Signs are counted likewise. A percentage is null where the mean size is within the margin. Agreement between methods doesn't show that they're right.", "quantities": [{"quantity": "the free-energy barrier at 25 °C, in kJ/mol, as the largest rise from the separate reactants, their complex or an intermediate", "methods_and_checks": ["Each cluster is a free molecule, whose name gives the bond that breaks after a dash, or as atoms 1 and 2 of its SMILES, and one step's rate isn't a film's etch rate. The functionals' values are def2-TZVPD single points by PySCF 2.15.1, in SMD water unless another continuum is named, on B3LYP-D4's structures, which a learned potential proposed, and with B3LYP-D4's vibrations. Any CCSD(T) is Psi4 1.11's DLPNO, with MP2's correction to the basis limit and ωB97M-V's solvation. The separate reactants are the cluster alone, and the etchant with its waters, each at 1 mol/L but for water, which is pure. Every method's barrier is along the path whose top is the lowest found by ωB97M-V, though it may start from a minimum beside that path, and every method's highest free energy is on that same path, which needn't be the lowest by the other methods. These calculations missed their check against measurements. ωB97M-V's barriers are 13 kJ/mol (17%) off on average for molecules in water, and order 49 of 53 clearly different pairs rightly, but its differences are about as far off as the measured ones are large. Against films' etch rates it's 27 kJ/mol (30%) off for Si, Ge and their compounds, and 44 (54%) too low for metals' oxides. It orders only 24 of 35 clear pairs of films rightly, and wrongly makes nitride faster than silica in dilute HF, and Ge slower than Si in H₂O₂."], "members": [{"member": "Si(OH)₃–OSiH₃", "note": "Associative.", "ωB97M-V": 96.0, "PBE0-D3(BJ)": 97.9, "r²SCAN-D4": 89.9, "LC-ωPBE-D3(BJ)": 97.9, "CCSD(T)": 107.4, "ωB97M-V in C-PCM": 101.2}, {"member": "Si(OH)₂F–OSiH₃", "note": "Associative. Its record lists a doubt.", "ωB97M-V": 94.5, "PBE0-D3(BJ)": 92.6, "r²SCAN-D4": 84.7, "LC-ωPBE-D3(BJ)": 93.8, "CCSD(T)": 104.2, "ωB97M-V in C-PCM": 97.3}, {"member": "Si(OH)F₂–OSiH₃", "note": "Associative.", "ωB97M-V": 94.9, "PBE0-D3(BJ)": 96.0, "r²SCAN-D4": 85.9, "LC-ωPBE-D3(BJ)": 96.1, "CCSD(T)": 107.5, "ωB97M-V in C-PCM": 101.0}, {"member": "SiF₃–OSiH₃", "note": "Associative.", "ωB97M-V": 102.0, "PBE0-D3(BJ)": 101.4, "r²SCAN-D4": 92.6, "LC-ωPBE-D3(BJ)": 102.2, "CCSD(T)": 114.6, "ωB97M-V in C-PCM": 105.7}], "agreement": {"margin": 4.0, "all methods": {"on_each_member's_sign": {"agree": 4, "disagree": 0}, "on_each_pair's_order": {"agree": 2, "disagree": 0, "too_close_to_tell": 4}}, "PBE0-D3(BJ) against ωB97M-V": {"on_each_member's_sign": {"agree": 4, "disagree": 0}, "on_each_pair's_order": {"agree": 2, "disagree": 0, "too_close_to_tell": 4}, "mean_difference": 0.125, "mean_absolute_difference_as_percent_of_the_mean_size": 1.4, "mean_absolute_difference_in_changes_between_members_as_percent_of_their_mean_size": null}, "r²SCAN-D4 against ωB97M-V": {"on_each_member's_sign": {"agree": 4, "disagree": 0}, "on_each_pair's_order": {"agree": 2, "disagree": 0, "too_close_to_tell": 4}, "mean_difference": -8.57, "mean_absolute_difference_as_percent_of_the_mean_size": 8.9, "mean_absolute_difference_in_changes_between_members_as_percent_of_their_mean_size": null}, "LC-ωPBE-D3(BJ) against ωB97M-V": {"on_each_member's_sign": {"agree": 4, "disagree": 0}, "on_each_pair's_order": {"agree": 3, "disagree": 0, "too_close_to_tell": 3}, "mean_difference": 0.65, "mean_absolute_difference_as_percent_of_the_mean_size": 1.0, "mean_absolute_difference_in_changes_between_members_as_percent_of_their_mean_size": null}, "CCSD(T) against ωB97M-V": {"on_each_member's_sign": {"agree": 4, "disagree": 0}, "on_each_pair's_order": {"agree": 3, "disagree": 0, "too_close_to_tell": 3}, "mean_difference": 11.6, "mean_absolute_difference_as_percent_of_the_mean_size": 12.0, "mean_absolute_difference_in_changes_between_members_as_percent_of_their_mean_size": null}, "ωB97M-V in C-PCM against ωB97M-V": {"on_each_member's_sign": {"agree": 4, "disagree": 0}, "on_each_pair's_order": {"agree": 3, "disagree": 0, "too_close_to_tell": 3}, "mean_difference": 4.45, "mean_absolute_difference_as_percent_of_the_mean_size": 4.6, "mean_absolute_difference_in_changes_between_members_as_percent_of_their_mean_size": null}}}, {"quantity": "the path's highest free energy above the separate reactants at 25 °C, in kJ/mol", "methods_and_checks": ["Each cluster is a free molecule, whose name gives the bond that breaks after a dash, or as atoms 1 and 2 of its SMILES, and one step's rate isn't a film's etch rate. The functionals' values are def2-TZVPD single points by PySCF 2.15.1, in SMD water unless another continuum is named, on B3LYP-D4's structures, which a learned potential proposed, and with B3LYP-D4's vibrations. Any CCSD(T) is Psi4 1.11's DLPNO, with MP2's correction to the basis limit and ωB97M-V's solvation. The separate reactants are the cluster alone, and the etchant with its waters, each at 1 mol/L but for water, which is pure. Every method's barrier is along the path whose top is the lowest found by ωB97M-V, though it may start from a minimum beside that path, and every method's highest free energy is on that same path, which needn't be the lowest by the other methods. These calculations missed their check against measurements. ωB97M-V's barriers are 13 kJ/mol (17%) off on average for molecules in water, and order 49 of 53 clearly different pairs rightly, but its differences are about as far off as the measured ones are large. Against films' etch rates it's 27 kJ/mol (30%) off for Si, Ge and their compounds, and 44 (54%) too low for metals' oxides. It orders only 24 of 35 clear pairs of films rightly, and wrongly makes nitride faster than silica in dilute HF, and Ge slower than Si in H₂O₂."], "members": [{"member": "Si(OH)₃–OSiH₃", "ωB97M-V": 96.0, "PBE0-D3(BJ)": 97.9, "r²SCAN-D4": 89.9, "LC-ωPBE-D3(BJ)": 97.9, "CCSD(T)": 107.4, "ωB97M-V in C-PCM": 101.2}, {"member": "Si(OH)₂F–OSiH₃", "ωB97M-V": 94.5, "PBE0-D3(BJ)": 92.6, "r²SCAN-D4": 83.1, "LC-ωPBE-D3(BJ)": 93.8, "CCSD(T)": 104.2, "ωB97M-V in C-PCM": 97.3}, {"member": "Si(OH)F₂–OSiH₃", "ωB97M-V": 94.9, "PBE0-D3(BJ)": 96.0, "r²SCAN-D4": 85.9, "LC-ωPBE-D3(BJ)": 96.1, "CCSD(T)": 107.5, "ωB97M-V in C-PCM": 101.0}, {"member": "SiF₃–OSiH₃", "ωB97M-V": 102.0, "PBE0-D3(BJ)": 101.4, "r²SCAN-D4": 92.6, "LC-ωPBE-D3(BJ)": 102.2, "CCSD(T)": 114.6, "ωB97M-V in C-PCM": 105.7}], "agreement": {"margin": 4.0, "all methods": {"on_each_member's_sign": {"agree": 4, "disagree": 0}, "on_each_pair's_order": {"agree": 2, "disagree": 0, "too_close_to_tell": 4}}, "PBE0-D3(BJ) against ωB97M-V": {"on_each_member's_sign": {"agree": 4, "disagree": 0}, "on_each_pair's_order": {"agree": 2, "disagree": 0, "too_close_to_tell": 4}, "mean_difference": 0.125, "mean_absolute_difference_as_percent_of_the_mean_size": 1.4, "mean_absolute_difference_in_changes_between_members_as_percent_of_their_mean_size": null}, "r²SCAN-D4 against ωB97M-V": {"on_each_member's_sign": {"agree": 4, "disagree": 0}, "on_each_pair's_order": {"agree": 2, "disagree": 0, "too_close_to_tell": 4}, "mean_difference": -8.98, "mean_absolute_difference_as_percent_of_the_mean_size": 9.3, "mean_absolute_difference_in_changes_between_members_as_percent_of_their_mean_size": null}, "LC-ωPBE-D3(BJ) against ωB97M-V": {"on_each_member's_sign": {"agree": 4, "disagree": 0}, "on_each_pair's_order": {"agree": 3, "disagree": 0, "too_close_to_tell": 3}, "mean_difference": 0.65, "mean_absolute_difference_as_percent_of_the_mean_size": 1.0, "mean_absolute_difference_in_changes_between_members_as_percent_of_their_mean_size": null}, "CCSD(T) against ωB97M-V": {"on_each_member's_sign": {"agree": 4, "disagree": 0}, "on_each_pair's_order": {"agree": 3, "disagree": 0, "too_close_to_tell": 3}, "mean_difference": 11.6, "mean_absolute_difference_as_percent_of_the_mean_size": 12.0, "mean_absolute_difference_in_changes_between_members_as_percent_of_their_mean_size": null}, "ωB97M-V in C-PCM against ωB97M-V": {"on_each_member's_sign": {"agree": 4, "disagree": 0}, "on_each_pair's_order": {"agree": 3, "disagree": 0, "too_close_to_tell": 3}, "mean_difference": 4.45, "mean_absolute_difference_as_percent_of_the_mean_size": 4.6, "mean_absolute_difference_in_changes_between_members_as_percent_of_their_mean_size": null}}}, {"quantity": "the free energy of the whole reaction with the neutral reagent, between separate molecules with no explicit water at 25 °C, in kJ/mol", "methods_and_checks": ["Each cluster is a free molecule, whose name gives the bond that breaks after a dash, or as atoms 1 and 2 of its SMILES, and one step's rate isn't a film's etch rate. The functionals' values are def2-TZVPD single points by PySCF 2.15.1, in SMD water unless another continuum is named, on B3LYP-D4's structures, which a learned potential proposed, and with B3LYP-D4's vibrations. Any CCSD(T) is Psi4 1.11's DLPNO, with MP2's correction to the basis limit and ωB97M-V's solvation. The separate reactants are the cluster alone, and the etchant with its waters, each at 1 mol/L but for water, which is pure.", "Against eight measured equilibria, ωB97M-V's net reactions are 28 kJ/mol (109%) too favourable for the four in which HF replaces a borate's OH, and 6 (47%) off on average for the rest.", "Against the NBS tables (Wagman et al., J. Phys. Chem. Ref. Data 11, Suppl. 2, 1982), ωB97M-V in SMD hydrates a lone HF 14 kJ/mol (43%) too weakly, and a water 4 kJ/mol (16%) too strongly, which by itself makes the side with HF too high."], "members": [{"member": "Si(OH)₃–OSiH₃", "ωB97M-V": -29.5, "PBE0-D3(BJ)": -27.8, "r²SCAN-D4": -32.4, "LC-ωPBE-D3(BJ)": -26.5, "CCSD(T)": -28.0, "ωB97M-V in C-PCM": -26.4}, {"member": "Si(OH)₂F–OSiH₃", "ωB97M-V": -25.3, "PBE0-D3(BJ)": -23.9, "r²SCAN-D4": -28.9, "LC-ωPBE-D3(BJ)": -22.0, "CCSD(T)": -24.2, "ωB97M-V in C-PCM": -21.9}, {"member": "Si(OH)F₂–OSiH₃", "ωB97M-V": -18.7, "PBE0-D3(BJ)": -17.5, "r²SCAN-D4": -22.7, "LC-ωPBE-D3(BJ)": -14.8, "CCSD(T)": -18.5, "ωB97M-V in C-PCM": -15.3}, {"member": "SiF₃–OSiH₃", "ωB97M-V": -10.3, "PBE0-D3(BJ)": -9.0, "r²SCAN-D4": -14.7, "LC-ωPBE-D3(BJ)": -5.9, "CCSD(T)": -10.4, "ωB97M-V in C-PCM": -7.1}], "agreement": {"margin": 4.0, "all methods": {"on_each_member's_sign": {"agree": 4, "disagree": 0}, "on_each_pair's_order": {"agree": 5, "disagree": 0, "too_close_to_tell": 1}}, "PBE0-D3(BJ) against ωB97M-V": {"on_each_member's_sign": {"agree": 4, "disagree": 0}, "on_each_pair's_order": {"agree": 5, "disagree": 0, "too_close_to_tell": 1}, "mean_difference": 1.4, "mean_absolute_difference_as_percent_of_the_mean_size": 6.7, "mean_absolute_difference_in_changes_between_members_as_percent_of_their_mean_size": 2.5}, "r²SCAN-D4 against ωB97M-V": {"on_each_member's_sign": {"agree": 4, "disagree": 0}, "on_each_pair's_order": {"agree": 5, "disagree": 0, "too_close_to_tell": 1}, "mean_difference": -3.72, "mean_absolute_difference_as_percent_of_the_mean_size": 17.8, "mean_absolute_difference_in_changes_between_members_as_percent_of_their_mean_size": 7.6}, "LC-ωPBE-D3(BJ) against ωB97M-V": {"on_each_member's_sign": {"agree": 4, "disagree": 0}, "on_each_pair's_order": {"agree": 6, "disagree": 0}, "mean_difference": 3.65, "mean_absolute_difference_as_percent_of_the_mean_size": 17.4, "mean_absolute_difference_in_changes_between_members_as_percent_of_their_mean_size": 7.5}, "CCSD(T) against ωB97M-V": {"on_each_member's_sign": {"agree": 4, "disagree": 0}, "on_each_pair's_order": {"agree": 5, "disagree": 0, "too_close_to_tell": 1}, "mean_difference": 0.675, "mean_absolute_difference_as_percent_of_the_mean_size": 3.5, "mean_absolute_difference_in_changes_between_members_as_percent_of_their_mean_size": 8.9}, "ωB97M-V in C-PCM against ωB97M-V": {"on_each_member's_sign": {"agree": 4, "disagree": 0}, "on_each_pair's_order": {"agree": 6, "disagree": 0}, "mean_difference": 3.28, "mean_absolute_difference_as_percent_of_the_mean_size": 15.6, "mean_absolute_difference_in_changes_between_members_as_percent_of_their_mean_size": 1.7}}}]}